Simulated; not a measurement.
{"formula": "Rb2Ag2HgCl6", "space_group": "R-3m", "property": "spin–orbit splittings at the band edges", "method": {"name": "r²SCAN with spin–orbit coupling", "program": "dft", "known_error": "In our tests on 11 semiconductors with no atom heavier than tellurium, r²SCAN's split-off energies were typically 5% under the measured ones (in Carrier and Wei, arXiv:cond-mat/0403409), while its gaps are usually too narrow, and its spin splittings have had only one test against measurement (Sakano et al., arXiv:1205.3005)."}, "notes": ["The bands, and so the gap, were made self-consistent with spin–orbit coupling, with no atom moved.", "The crystal has an inversion, which with time reversal keeps every level twofold, so no band's spins are split.", "The remaining notes are on the crystal's structure and ground state.", "r²SCAN+rVV10 puts Cu's and Ag's filled d levels too high, so such a compound's gap is typically 1 to 2 eV too narrow, and can close."], "structure": {"cell": {"a": 7.779, "c": 18.977}, "sites": [["Rb", "6c", 0, 0, 0.2284], ["Ag", "6c", 0, 0, 0.4252], ["Hg", "3a", 0, 0, 0], ["Cl", "18h", 0.1518, 0.8482, 0.0889]], "relaxed_in": "r²SCAN+rVV10", "starting_structure": "a calculated one from the Alexandria database"}, "values": {"r²SCAN_gap_without_the_coupling_eV": 1.42, "r²SCAN_gap_with_the_coupling_eV": 1.35, "valence_top_at": "Γ", "conduction_bottom_at": "Γ", "valence_spin_splitting_meV": 0, "valence_spin_splitting_coefficient_α_eV_Å": 0, "conduction_spin_splitting_meV": 0, "conduction_spin_splitting_coefficient_α_eV_Å": 0}, "ground_state": {"method": "r²SCAN+rVV10", "program": "dft", "energy_above_hull_meV_per_atom": 105, "magnetic_order": "none"}, "notes_on_the_results": {"notes": ["Without the coupling, neither edge is a threefold level that lies clear of the other bands, so no split-off energy is given."]}, "run_times": {"this_property": ["r²SCAN single point, 2 runs (11 atoms): 13 s (3×3×3 k-mesh) and 16 s (5×5×5 k-mesh) on 4 vCPUs (Intel Xeon).", "r²SCAN single point with band energies, 2 runs (11 atoms, 3×3×3 k-mesh): 15 s (bands at 3 k-points) and 44 s (bands at 39 k-points) on 4 vCPUs (Intel Xeon).", "r²SCAN+SOC single point with band energies (11 atoms, 3×3×3 k-mesh, with a search for the band edges over many further k-points): 10 s on 16 vCPUs (Intel Xeon).", "Together these used 8.5 vCPU-minutes."]}}